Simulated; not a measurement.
{"formula": "Ce2O3", "space_group": "P-3m1", "property": "the gap and the moments in a hybrid functional", "method": {"name": "a hybrid functional, starting from the crystal as relaxed in r²SCAN+U (U = 1 eV on Ce)", "program": "dft", "settings": {"hybrid": "PBE0"}, "run_in": "PBE0", "as_run": ["The DFT code calculated the crystal as relaxed in r²SCAN+U, with no atom moved and in its magnetic order, in PBE0, which has 25% exact exchange at every range, with the rest of exchange and correlation from PBE."], "in_general": "Bands and any moments are made self-consistent in the hybrid from the ground state's magnetic order, with atoms held and without spin–orbit coupling. The less a crystal screens, the more exact exchange it needs. In our tests against 125 nonmagnetic solids' measured gaps, HSE06 was mostly nearer where PBE0 gave under 5 eV, which averaged 0.5 too wide. PBE0 was nearer above. Beyond 6.5 eV both fell short. The DFT code gives the levels and the moments, and our own scripts find the band edges among them.", "caveats": ["A structure of 1926 has it in P321. This is the accepted one, in P-3m1."]}, "notes": ["The DFT code calculated the crystal as relaxed in r²SCAN+U, with no atom moved and in its magnetic order, in PBE0, which has 25% exact exchange at every range, with the rest of exchange and correlation from PBE."], "values": {"band_gap_by_PBE0_in_eV": 3.72}, "structure": {"cell": {"a": 3.877, "c": 6.091}, "sites": [["Ce", "2d", "1/3", "2/3", 0.2458], ["O", "1a", 0, 0, 0], ["O", "2d", "1/3", "2/3", 0.6457]], "relaxed_in": "r²SCAN+U (U = 1 eV on Ce)", "starting_structure": "a calculated one from the Materials Project"}, "notes_on_the_results": {"notes": ["Band gap (PBE0): 3.72 eV, indirect, from Γ to K. The least direct gap is 3.76 eV, at K. r²SCAN+U's own gap is 1.33 eV, and direct.", "Moments in PBE0: Ce 0.92 (0.92 before) μB, with a net moment of 0.00 μB per formula unit."]}, "run_times": {"this_calculation": ["PBE0 single point with band energies (5 atoms, 108 k-points, bands at 2 k-points, spin-polarised): 33 s on 16 vCPUs (AMD EPYC)."]}}